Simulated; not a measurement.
{"formula": "Mn6CoRu", "space_group": "Cmmm", "property": "electric field gradients and quadrupole couplings", "method": {"name": "r²SCAN", "program": "dft", "known_error": "In our tests on 74 crystals, none a known magnet or with a U, 83 quadrupole couplings lay typically 10% from the measured ones, but small ones can be far off, and in four salts with nearly degenerate d orbitals Fe's Mössbauer splittings were mostly 1.6 to 3 times too large."}, "notes": ["The gradients are for atoms at rest. Vzz is the tensor's principal value of largest size. A coupling is the size of eQVzz/h, for the isotope's tabulated quadrupole moment Q (Stone, IAEA, INDC(NDS)-0833, 2021). A site's number counts its element's sites in the structure's order.", "The gradients are those of the magnetic state, whose order, uneven filling of the orbitals or slight distortion can give a site a gradient or an asymmetry that the structure's symmetry forbids. Where it makes a site's atoms differ, the largest is given. An NQR line leaves out the hyperfine field of that order, which would split it.", "The remaining notes are on the crystal's structure and ground state.", "r²SCAN puts the magnetic metals Cr, Fe and Co too low in energy beside many of their compounds, so one that has been made can seem unstable, most of all where that element is among its competing phases.", "r²SCAN can give a metal moments that are too large, or that the real one lacks, and can choose the wrong order.", "r²SCAN's large moments on Mn made several metals' volumes over 5% too large in our tests."], "caution": "Some of these results are doubtful; see the notes after them.", "structure": {"cell": {"a": 6.682, "b": 8.035, "c": 4.012}, "sites": [["Mn", "4e", 0.25, 0.25, 0], ["Mn", "4h", 0.2329, 0, 0.5], ["Mn", "4j", 0, 0.2603, 0.5], ["Co", "2a", 0, 0, 0], ["Ru", "2b", 0.5, 0, 0]], "relaxed_in": "r²SCAN", "starting_structure": "a calculated one from the Alexandria database"}, "values": {"sites": {"Mn1": {"Vzz_1e21_V_per_m2": -3.04, "asymmetry": 0.7, "isotope": "55Mn", "quadrupole_coupling_size_MHz": 24.2, "highest_NQR_line_MHz": 6.74}, "Mn2": {"Vzz_1e21_V_per_m2": 2.92, "asymmetry": 0.6, "isotope": "55Mn", "quadrupole_coupling_size_MHz": 23.3, "highest_NQR_line_MHz": 6.59}, "Mn3": {"Vzz_1e21_V_per_m2": 1.28, "asymmetry": 0.11, "isotope": "55Mn", "quadrupole_coupling_size_MHz": 10.2, "highest_NQR_line_MHz": 3.06}, "Co": {"Vzz_1e21_V_per_m2": -1.06, "asymmetry": 0.35, "Vzz_axis": "along c", "isotope": "59Co", "quadrupole_coupling_size_MHz": 10.7, "highest_NQR_line_MHz": 2.27}, "Ru": {"Vzz_1e21_V_per_m2": 0.79, "asymmetry": 0.04, "isotope": "101Ru", "quadrupole_coupling_size_MHz": 8.81, "highest_NQR_line_MHz": 2.64}}}, "ground_state": {"method": "r²SCAN", "program": "dft", "energy_above_hull_meV_per_atom": 23, "magnetic_order": "ferrimagnetic"}, "notes_on_the_results": {"notes": ["By Löwdin's projections, Co's d orbitals hold 7.86 electrons, and dxy + dx²−y² − (dxz + dyz)/2 − dz² is −0.02, with z along the axis of Vzz. These counts move charge from anions to cations, so they compare only between sites with like neighbours, and to about 0.03 electron. A positive imbalance makes Vzz more positive, but uneven p orbitals, which aren't counted, often outweigh it.", "At Mn1, Mn2, Mn3 and Ru, a coarser mesh of k-points may change the gradient by up to a quarter, or by 0.04 × 10²¹ V/m² where it is small."]}, "run_times": {"this_property": ["r²SCAN single point with electric field gradients, 2 runs (8 atoms, spin-polarised): 71 s (1,728 k-points) and 1.9 min (3,840 k-points) on 16 vCPUs (AMD EPYC).", "r²SCAN single point (8 atoms, 768 k-points, spin-polarised): 46 s on 16 vCPUs (AMD EPYC).", "Together these used 62 vCPU-minutes."]}}